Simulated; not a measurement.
{"formula": "Cs2BaIn2Br6", "space_group": "C2/m", "property": "band gap", "method": {"name": "HSE06, without phonons or spin–orbit coupling, but for the values that name the coupling", "program": "dft", "known_error": "In our tests on 31 oxides and halides of Zn, Cd, Ga, In, Ge, Sn or Sb, HSE06's gap was nearly always narrower than the measured one, by 0.55 eV on average."}, "structure": {"cell": {"a": 15.737, "b": 8.046, "c": 7.987, "beta": 108.68}, "sites": [["Cs", "4i", 0.2756, 0, 0.7967], ["Ba", "2a", 0, 0, 0], ["In", "4i", 0.3932, 0, 0.4342], ["Br", "4i", 0.1928, 0, 0.305], ["Br", "8j", 0.0967, 0.2603, 0.8232]], "relaxed_in": "r²SCAN+rVV10", "starting_structure": "a calculated one from the Alexandria database"}, "values": {"band_gap_eV": 3.25, "gap_type": "direct", "valence_top_at": "Γ", "conduction_bottom_at": "Γ", "least_direct_gap_eV": 3.25, "band_gap_with_spin_orbit_eV": 3.22}, "ground_state": {"method": "r²SCAN+rVV10", "program": "dft", "energy_above_hull_meV_per_atom": 109, "band_gap_eV": 2.87, "magnetic_order": "none"}, "notes_on_the_results": {"notes": ["The gap with spin–orbit coupling is HSE06's, less the 0.03 eV that the coupling takes from the gap in r²SCAN on this structure."]}, "run_times": {"this_property": ["HSE06 single point with band energies (11 atoms, 24 k-points, bands at 7 k-points): 43 s on 16 vCPUs (Intel Xeon).", "r²SCAN single point, 2 runs (11 atoms): 11 s (24 k-points) and 19 s (84 k-points) on 4 vCPUs (Intel Xeon).", "r²SCAN single point with band energies (11 atoms, 24 k-points, bands at 76 k-points): 16 s on 16 vCPUs (Intel Xeon).", "r²SCAN single point with band energies (11 atoms, 24 k-points, bands at 22 k-points): 14 s on 4 vCPUs (Intel Xeon).", "r²SCAN+SOC single point with band energies (11 atoms, 24 k-points, with a search for the band edges over many further k-points): 27 s on 16 vCPUs (Intel Xeon).", "Together these used 26 vCPU-minutes.", "Of these, the runs added for a study of the band edges with spin–orbit coupling (methods run: r²SCAN, r²SCAN+SOC) used 14 vCPU-minutes.", "A calculation may also rest on runs that weren't added for it."]}}